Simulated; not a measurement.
{"formula": "La3Ga2Sn2", "space_group": "Immm", "property": "electric field gradients and quadrupole couplings", "method": {"name": "r²SCAN", "program": "dft", "known_error": "In our tests on 74 crystals, none a known magnet or with a U, 83 quadrupole couplings lay typically 10% from the measured ones, but small ones can be far off, and in four salts with nearly degenerate d orbitals Fe's Mössbauer splittings were mostly 1.6 to 3 times too large."}, "notes": ["The gradients are for atoms at rest. Vzz is the tensor's principal value of largest size. A coupling is the size of eQVzz/h, for the isotope's tabulated quadrupole moment Q (Stone, IAEA, INDC(NDS)-0833, 2021). A site's number counts its element's sites in the structure's order.", "Spin–orbit coupling is left out, which can move the gradients at and beside Sn. In our tests it moved some heavy elements' by next to nothing, and Bi's in Bi₂Se₃ by over half.", "The gradients are those of the magnetic state, whose order, uneven filling of the orbitals or slight distortion can give a site a gradient or an asymmetry that the structure's symmetry forbids. Where it makes a site's atoms differ, the largest is given. An NQR line leaves out the hyperfine field of that order, which would split it.", "The remaining notes are on the crystal's structure and ground state.", "r²SCAN can give a metal moments that are too large, or that the real one lacks, and can choose the wrong order."], "caution": "Some of these results are doubtful; see the notes after them.", "structure": {"cell": {"a": 4.397, "b": 4.645, "c": 19.628}, "sites": [["La", "2a", 0, 0, 0], ["La", "4j", 0.5, 0, 0.184], ["Ga", "4i", 0, 0, 0.4381], ["Sn", "4j", 0.5, 0, 0.3585]], "relaxed_in": "r²SCAN", "starting_structure": "a calculated one from the Alexandria database"}, "values": {"sites": {"La1": {"Vzz_1e21_V_per_m2": -4.39, "asymmetry": 0.76, "isotope": "139La", "quadrupole_coupling_size_MHz": 21.9, "highest_NQR_line_MHz": 4.4}, "La2": {"Vzz_1e21_V_per_m2": -2.36, "asymmetry": 0.86, "isotope": "139La", "quadrupole_coupling_size_MHz": 11.8, "highest_NQR_line_MHz": 2.32}, "Ga": {"Vzz_1e21_V_per_m2": 3.66, "asymmetry": 0.56, "Vzz_axis": "along a", "isotope": "69Ga", "quadrupole_coupling_size_MHz": 15.1, "highest_NQR_line_MHz": 7.94}, "Sn": {"Vzz_1e21_V_per_m2": -10.8, "asymmetry": 0.4}}}, "ground_state": {"method": "r²SCAN", "program": "dft", "energy_above_hull_meV_per_atom": 25, "magnetic_order": "antiferromagnetic", "kind_of_order_is_decided_in_this_method": false}, "notes_on_the_results": {"notes": ["By Löwdin's projections, Ga's p orbital along the axis of Vzz holds 0.71 electrons, and the two across it 0.83 each on average. These counts move charge from anions to cations, so they compare only between sites with like neighbours, and to about 0.03 electron. In our tests an imbalance of under 0.2 electron followed the gradient poorly.", "At La1, La2 and Sn, a coarser mesh of k-points may change the gradient by up to a quarter, or by 0.04 × 10²¹ V/m² where it is small.", "Where the asymmetry is near 1, Vzz's sign and axis say little.", "The remaining notes are on the crystal's structure and ground state.", "The magnetic order is undecided, since the lowest states are too close to rank with confidence."]}, "run_times": {"this_property": ["r²SCAN single point with electric field gradients, 2 runs (14 atoms, spin-polarised): 51 s (216 k-points) and 59 s (484 k-points) on 16 vCPUs (AMD EPYC).", "r²SCAN single point (14 atoms, 240 k-points, spin-polarised): 60 s on 16 vCPUs (AMD EPYC).", "Together these used 45 vCPU-minutes."]}}